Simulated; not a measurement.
{"formula": "AmCl3", "space_group": "P6_3/m", "property": "effective masses", "method": {"name": "r²SCAN without spin–orbit coupling or phonons, as the bare bands' conductivity masses, averaged over each edge's carriers at 300 K", "program": "The DFT code and BoltzTraP2 26.3.1"}, "notes": ["A carrier's mass is the harmonic mean over directions.", "The distance to the next band is the least at one k-point, among the states within 0.1 eV of the edge.", "The masses are averaged over magnetic domains.", "A density-of-states mass is that of one band with both spins which would hold as many carriers.", "The moments are held in their order, which a real crystal may have lost at 300 K. Another order, even of nearly the same energy, can halve or double a heavy mass.", "Values are capped at 50 mₑ. A heavier mass is only rough, and the interpolation's noise can make it far too light.", "In reality an actinide's 5f bands are much changed by spin–orbit coupling and by correlation, which are left out, so the figures for any edge that is made of them are only a rough guide.", "The remaining notes are on the crystal's structure and ground state.", "Nearly all the compounds of Am from which the hull is built are copies of like elements' compounds, so a missing competing phase is likelier than usual.", "A partly filled 5f shell has several states in r²SCAN, and a calculation can end in one that is up to 0.1 eV per atom above the lowest, with another gap and another ranking of the magnetic orders. In our tests against measurement, r²SCAN bound trivalent americium too weakly, by about 0.8 eV for each Am atom, and tetravalent by 0.4. So it can make americium divalent where it really isn't.", "The ground state's moments on americium are the spins alone, without the orbital moments that spin–orbit coupling brings. In trivalent americium, the usual kind, the orbital moment cancels the spin, so americium may really have no moment.", "r²SCAN puts the filled 5f levels of americium too high and the empty ones too low, so the real gap may be much wider than r²SCAN's, as it was by 1.5 to 2 eV in our tests of three dioxides.", "The ground state's two gaps alone don't show whether spin–orbit coupling has inverted the bands.", "With spin–orbit coupling a gap in r²SCAN is usually too narrow, unless the bands are inverted, so it needn't be nearer the real one than the gap without.", "r²SCAN can choose the wrong magnetic order, or give one to a crystal that really has none."], "caution": "Some of these results are doubtful; see the notes after them.", "structure": {"cell": {"a": 7.425, "c": 4.243}, "sites": [["Am", "2c", "1/3", "2/3", 0.25], ["Cl", "6h", 0.3894, 0.0855, 0.25]], "relaxed_in": "r²SCAN", "starting_structure": "a measured one from the Crystallography Open Database"}, "values": {"electron_mass_mₑ": 39, "electron_masses_by_direction_mₑ": {"in the ab plane": "over 50", "along c": 22}, "electron_density_of_states_mass_mₑ": 19, "effective_density_of_conduction_states_at_300_K_per_cm3": 2e+21, "conduction_bottom_at": "M", "distance_to_the_next_conduction_band_of_its_spin_eV": 0.0, "distance_to_the_conduction_bottom_of_the_other_spin_eV": 2.6, "hole_mass_mₑ": 3.5, "hole_masses_by_direction_mₑ": {"in the ab plane": 5.0, "along c": 2.3}, "hole_density_of_states_mass_mₑ": 2.2, "effective_density_of_valence_states_at_300_K_per_cm3": 7.9e+19, "valence_top_at": "M", "distance_to_the_next_valence_band_of_its_spin_eV": 0.05, "distance_to_the_valence_top_of_the_other_spin_eV": 0.91}, "ground_state": {"method": "r²SCAN", "program": "dft", "energy_above_hull_meV_per_atom": 0, "magnetic_order": "ferromagnetic"}, "notes_on_the_results": {"notes": ["Electrons, whose edge lies at M: 64 mₑ in the ab plane and 21.9 along c, with a harmonic mean of 39.0. Their density-of-states mass, that of one band with both spins which would hold as many carriers as all their valleys do, is 18.7 mₑ. At the edge's own wavevector, the next band of its spin lies 0.14 eV higher. Among the states within 0.1 eV of the edge, that vertical distance falls to zero. The other spin's edge lies about 2.60 eV higher.", "The gap of these bands, 0.39 eV, is well under HSE06's, 2.70, so their edges may be other states than the real ones, or have other shapes.", "The remaining notes are on the crystal's structure and ground state.", "A distortion to a lower symmetry strains the crystal by up to 0.7% and shifts atoms by up to 0.04 Å, which is averaged out in the structure that is given."], "on_the_method": {"known_error": "We have no test on magnets or on bands as narrow as its electrons' and holes', whose masses depend strongly on the functional, and whose real carriers often hop as small polarons."}}, "run_times": {"this_property": ["r²SCAN single point with band energies, 5 runs (8 atoms, 180 k-points, spin-polarised): from 21 s (bands at 5 k-points) to 46 s (bands at 320 k-points) on 16 vCPUs (AMD EPYC), summing to 2.7 min.", "BoltzTraP2, band interpolation and Boltzmann transport (8 atoms, 8 bands, 339 irreducible k-points): 8 s on 4 vCPUs (Intel Xeon).", "Together these used 44 vCPU-minutes."]}}